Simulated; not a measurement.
{"guest": "Ir", "face": "RuAl(110)", "about": "Ir in place of Ru, from the face inwards. That bears on whether it gathers at the face of a growing film of RuAl, or is buried in it. The face was cut from the crystal with a = 2.99 Å, with Al and Ru outermost. In r²SCAN+rVV10 a thinner clean slab has a lower magnetic state, which isn't used.", "method": "Plane-wave PAW DFT in VASP 6.6.1, with its usual datasets at 450 eV. rev-vdW-DF2 made the structures, from the proposals of the learned potential PET-MAD. RPBE, BEEF-vdW and r²SCAN+rVV10 are single points on those, with all lengths scaled to each one's own lattice. The face is an ideal one, in a small cell with no other defect, and energies are electronic unless they say otherwise. The slab is Al36Ru36, 10.6 Å thick with its lowest 24 atoms held, in a cell of 0.76 nm² by 24.1 Å. Its k-mesh is 3×3 for structures and 4×4 shifted for energies, which are extrapolated from a Gaussian smearing of 0.2 eV, and have a dipole correction. The slab's runs have no spin, and each state was tested for a magnet from one start in rev-vdW-DF2. Against rev-vdW-DF2's, lengths are +1.0% in RPBE, +0.6% in BEEF-vdW, -0.4% in r²SCAN+rVV10. The guest is counted from solid Ir, and the atom that it replaces from solid Ru, which needn't be in equilibrium with this compound.", "search": "One Ru atom was replaced in each of 3 of its planes. At each site, PET-MAD relaxed 32 starts up to 1.5 Å off the site, and DFT the lowest one or two that stayed within 2.4 Å of it and left the other atoms on theirs. Any structure in which whole planes of the film had slid was set aside, even if lower, since these values are for the unfaulted film. The guest may be lower between the atoms, on top of the face, or where a neighbour has filled the site, none of which is sought here, and nor is any barrier.", "known_errors": ["Our check against measurements, mostly quoted ones, had only lone atoms in pure metals, with no halogen and only two on a lattice site. It added the interstitials' zero-point energies. For the deepest H's energy against the enthalpy of solution in the bulk, in 14 cases (H), rev-vdW-DF2 was off by a mean 0.11 eV (24% of their mean size), and by 21% in the changes between them, which met our mark. The first figure is 42% in RPBE, 52% in BEEF-vdW and 23% in r²SCAN+rVV10. For the face's state against the deepest, beside the enthalpy of segregation, in 15 cases (C, S, Si and H), rev-vdW-DF2 was off by a mean 0.29 eV (23% of their mean size), and by 56% in the changes between them, which missed our mark. The first figure is 25% in RPBE, 25% in BEEF-vdW and 30% in r²SCAN+rVV10. Those on a lattice site were off by 0.70 eV (50%) and 0.75 eV (79%), against measurements that we had marked beforehand as weak.", "In random samples, the differences between a case's states and tops moved by a mean 0.01 eV (1% of their mean size) and at most 0.10 eV, in 174 cases, with two more k-points each way in rev-vdW-DF2. Lone atoms' formation energies then moved by a mean 0.01 eV (1% of their mean size) and at most 0.14 eV, in 171 cases. The Bader charges' grid wasn't tested.", "Our DFT code, a second code with its own datasets, differed on the energies between states and tops by a mean 0.02 eV (1% of their mean size) and at most 0.14 eV, in 122 cases, and in r²SCAN+rVV10 by a mean 0.02 eV (1% of their mean size) and at most 0.15 eV, in 122 cases. It didn't repeat the formation energies.", "On lattice sites, a larger slab moved those differences in rev-vdW-DF2 by a mean 0.11 eV (13% of their mean size) and at most 0.53 eV, in 18 cases, and the formation energies by a mean 0.09 eV (5% of their mean size) and at most 0.59 eV, in 20 cases.", "Between the atoms, a larger slab moved those differences in rev-vdW-DF2 by a mean 0.08 eV (4% of their mean size) and at most 0.37 eV, in 9 cases, and the formation energies by a mean 0.05 eV (4% of their mean size) and at most 0.20 eV, in 9 cases.", "With three times the starts, on the same potential, 1 of 119 states and 1 of 15 tops were new or over 0.05 eV lower."], "sites": [{"site_under_the_outermost_atoms_Å": 0.0, "the_guest_lies": "in the site", "formation_energy_eV": {"rev-vdW-DF2": -0.83, "RPBE": -0.81, "BEEF-vdW": -0.78, "r²SCAN+rVV10": -0.91, "range": "0.13 eV, 16% of their mean size", "signs": "agree"}, "energy_over_that_at_4.2_Å_eV": {"rev-vdW-DF2": 0.03, "RPBE": 0.02, "BEEF-vdW": 0.02, "r²SCAN+rVV10": 0.06, "range": "0.04 eV, of values near zero", "signs": "too near zero to tell"}, "in_rev-vdW-DF2": {"move_off_the_site_Å": 0.05, "height_over_the_clean_face's_outermost_atoms_Å": -0.07, "nearest_neighbours_Å": {"Al": [2.56, 2.56, 2.58, 2.58, 2.59, 2.59], "Ru": [2.96, 2.96, 2.99, 2.99]}, "bader_charge_e": -2.2, "largest_move_of_a_film_atom_Å": 0.02, "it_and_its_neighbours_Å": "Ir 0.00 0.00 -0.07; Al -0.50 1.42 -2.13; Al 0.50 -1.42 -2.13; Al 2.49 -0.70 0.01; Al -2.49 0.70 0.01; Al 1.50 2.11 0.01; Al -1.50 -2.11 0.01; Ru -2.01 -0.71 -2.12; Ru 2.01 0.71 -2.12; Ru -1.00 2.82 -0.01; Ru 1.00 -2.82 -0.01"}}, {"site_under_the_outermost_atoms_Å": 2.1, "the_guest_lies": "in the site", "formation_energy_eV": {"rev-vdW-DF2": -0.79, "RPBE": -0.76, "BEEF-vdW": -0.73, "r²SCAN+rVV10": -0.87, "range": "0.14 eV, 18% of their mean size", "signs": "agree"}, "energy_over_that_at_4.2_Å_eV": {"rev-vdW-DF2": 0.07, "RPBE": 0.07, "BEEF-vdW": 0.08, "r²SCAN+rVV10": 0.1, "range": "0.03 eV, of values near zero", "signs": "agree"}, "in_rev-vdW-DF2": {"move_off_the_site_Å": 0.01, "height_over_the_clean_face's_outermost_atoms_Å": -2.13, "nearest_neighbours_Å": {"Al": [2.59, 2.59, 2.6, 2.6, 2.6, 2.6, 2.61, 2.61], "Ru": [2.98, 2.98, 2.98, 2.98, 2.99, 2.99]}, "bader_charge_e": -2.32, "largest_move_of_a_film_atom_Å": 0.02, "it_and_its_neighbours_Å": "Ir 0.00 0.00 -2.13; Al 0.50 -1.42 -4.23; Al -0.50 1.42 -4.23; Al 1.50 2.12 -2.12; Al -1.50 -2.12 -2.12; Al -2.50 0.71 -2.12; Al 2.50 -0.71 -2.12; Al -0.50 1.42 0.01; Al 0.50 -1.42 0.01; Ru -2.00 -0.70 -4.22; Ru 2.00 0.70 -4.22; Ru -1.99 -0.70 -0.02; Ru 1.99 0.70 -0.02; Ru -1.00 2.82 -2.11; Ru 1.00 -2.82 -2.11"}}, {"site_under_the_outermost_atoms_Å": 4.2, "the_guest_lies": "in the site", "formation_energy_eV": {"rev-vdW-DF2": -0.86, "RPBE": -0.83, "BEEF-vdW": -0.81, "r²SCAN+rVV10": -0.97, "range": "0.16 eV, 18% of their mean size", "signs": "agree"}, "in_rev-vdW-DF2": {"move_off_the_site_Å": 0.01, "height_over_the_clean_face's_outermost_atoms_Å": -4.22, "nearest_neighbours_Å": {"Al": [2.6, 2.6, 2.6, 2.6, 2.6, 2.6, 2.6, 2.61], "Ru": [2.98, 2.99, 2.99, 2.99, 2.99, 2.99]}, "bader_charge_e": -2.42, "largest_move_of_a_film_atom_Å": 0.02, "it_and_its_neighbours_Å": "Ir 0.00 0.00 -4.22; Al 0.50 -1.42 -2.10; Al -0.50 1.42 -2.10; Al 1.50 2.12 -4.22; Al -1.50 -2.12 -4.22; Al -2.50 0.71 -4.22; Al 2.50 -0.71 -4.22; Al -0.50 1.41 -6.35; Al 0.50 -1.42 -6.35; Ru -1.99 -0.70 -2.11; Ru 1.99 0.71 -2.11; Ru 1.99 0.70 -6.33; Ru -1.00 2.82 -4.22; Ru -2.00 -0.71 -6.33; Ru 1.00 -2.82 -4.22"}}], "run_times": ["rev-vdW-DF2 single points on a crystal at several volumes in VASP, 3 runs (1 to 2 atoms): 359 to 379 s each on 16 vCPUs (AMD EPYC).", "RPBE single points on a crystal at several volumes in VASP, 3 runs (1 to 2 atoms): 29 to 45 s each on 16 vCPUs (AMD EPYC).", "BEEF-vdW single points on a crystal at several volumes in VASP, 3 runs (1 to 2 atoms): 226 to 384 s each on 16 vCPUs (AMD EPYC, Intel Xeon).", "r²SCAN+rVV10 single points on a crystal at several volumes in VASP, 3 runs (1 to 2 atoms): 80 to 132 s each on 16 vCPUs (AMD EPYC).", "a search with the learned potential PET-MAD, 4 runs (72 atoms): 39 to 66 s each on 16 vCPUs (AMD EPYC).", "rev-vdW-DF2 relaxation of a slab in VASP, with the learned potential PET-MAD choosing the steps, 5 runs (72 atoms): 670 to 1,130 s each on 16 vCPUs (AMD EPYC, Intel Xeon).", "rev-vdW-DF2 single point on a slab in VASP, with Bader's charges by critic2, 4 runs (72 atoms): 677 to 1,004 s each on 16 vCPUs (AMD EPYC, Intel Xeon).", "RPBE, BEEF-vdW and r²SCAN+rVV10 single points on a slab in VASP, 4 runs (72 atoms): 2,503 to 6,310 s each on 16 vCPUs (AMD EPYC, Intel Xeon).", "rev-vdW-DF2 test for spin in VASP, 4 runs (72 atoms): 1,990 to 2,730 s each on 16 vCPUs (AMD EPYC, Intel Xeon)."]}